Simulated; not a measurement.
{"formula": "C16H12FeO2Se", "space_group": "P-1", "property": "Bader charges", "method": {"name": "r²SCAN+rVV10, with Bader's analysis of an all-electron density by linearised augmented plane waves (LAPW), on the structure that was relaxed by PAW", "program": "dft", "known_error": "We give no figure for the error by LAPW, which is used since the crystal has a C–C bond under 1.3 Å. How the electrons of a short C–C bond, triple or double, are divided between its two carbons is sensitive to the method and the basis, so those carbons' own charges are less sure than an element's mean."}, "notes": ["Sites are numbered by element in the order of the structure's list, and are given only where an element's atoms differ by 0.05 e or more.", "A Bader charge is not an oxidation state: in a salt it's usually smaller, and in an alloy it also counts how the atoms share the space.", "Our own script averages the atoms' charges, and gives any maximum of the density on a bond between two like atoms of a non-metal or metalloid to those atoms."], "caution": "The crystal's structure or ground state is in some doubt; see the notes after the results.", "values": {"mean_charges_e": {"Fe": 0.87, "H": 0.05, "C": 0.05, "O": -1.21, "Se": 0.09}, "charges_of_unlike_sites_e": {"H1": 0.08, "H2": 0.0, "H3": 0.02, "H4": 0.09, "H5": 0.02, "H6": 0.03, "H7": 0.01, "H8": 0.1, "H9": 0.08, "H10": 0.04, "H11": 0.1, "H12": 0.05, "C1": -0.34, "C2": 0.99, "C3": -0.27, "C4": -0.12, "C5": 0.04, "C6": -0.13, "C7": 1.0, "C8": -0.03, "C9": 0.06, "C10": -0.1, "C11": -0.02, "C12": 0.0, "C13": -0.09, "C14": -0.02, "C15": -0.13, "C16": -0.01}, "mean_basin_volumes_Å3": {"Fe": 9.6, "H": 6.8, "C": 11.1, "O": 20.0, "Se": 31.3}}, "structure": {"cell": {"a": 6.418, "b": 8.739, "c": 12.94, "alpha": 105.72, "beta": 96.29, "gamma": 96.79}, "sites": [["Fe", "2i", 0.1962, 0.1492, 0.3442], ["H", "2i", 0.0144, 0.3585, 0.509], ["H", "2i", 0.0735, 0.1597, 0.0433], ["H", "2i", 0.0686, 0.2702, 0.948], ["H", "2i", 0.087, 0.4505, 0.3291], ["H", "2i", 0.1192, 0.6508, 0.8467], ["H", "2i", 0.188, 0.5315, 0.0957], ["H", "2i", 0.2229, 0.113, 0.9358], ["H", "2i", 0.3495, 0.2369, 0.5723], ["H", "2i", 0.3682, 0.7529, 0.5659], ["H", "2i", 0.4265, 0.8428, 0.957], ["H", "2i", 0.4677, 0.3789, 0.2836], ["H", "2i", 0.5072, 0.2764, 0.7918], ["C", "2i", 0.0278, 0.7622, 0.3129], ["C", "2i", 0.0748, 0.9123, 0.6988], ["C", "2i", 0.1158, 0.3379, 0.7458], ["C", "2i", 0.1547, 0.3499, 0.4702], ["C", "2i", 0.1711, 0.2122, 0.9934], ["C", "2i", 0.1919, 0.3959, 0.3745], ["C", "2i", 0.2643, 0.0431, 0.2211], ["C", "2i", 0.2717, 0.6112, 0.8582], ["C", "2i", 0.2906, 0.4495, 0.8103], ["C", "2i", 0.3331, 0.286, 0.5043], ["C", "2i", 0.3391, 0.4902, 0.109], ["C", "2i", 0.3574, 0.3293, 0.0617], ["C", "2i", 0.3947, 0.3604, 0.3514], ["C", "2i", 0.4451, 0.7191, 0.9203], ["C", "2i", 0.4816, 0.2906, 0.4307], ["C", "2i", 0.4895, 0.4007, 0.8278], ["O", "2i", 0.2541, 0.9495, 0.7278], ["O", "2i", 0.3057, 0.9701, 0.1399], ["Se", "2i", 0.233, 0.9138, 0.4038]], "relaxed_in": "r²SCAN+rVV10", "starting_structure": "a measured one from the Crystallography Open Database"}, "ground_state": {"method": "r²SCAN+rVV10", "program": "dft", "energy_above_hull_meV_per_atom": 271, "magnetic_order": "none"}, "notes_on_the_results": {"notes": ["The remaining notes are on the crystal's structure and ground state.", "Its volume ends 8% smaller than in the measured structure from which it began. The calculation leaves out thermal and zero-point expansion.", "In our tests on crystals of molecules, so narrow a gap in r²SCAN+rVV10 was typically 40 to 50% narrower than HSE06's."]}, "run_times": {"this_property": ["r²SCAN+rVV10 all-electron LAPW single point with Bader charges (64 atoms, 72 k-points): 27 min on 16 vCPUs (Intel Xeon)."]}}